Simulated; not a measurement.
{"formula": "Hf3TaN", "space_group": "Pm-3m", "property": "surface energy and work function", "of": {"face": "(1 0 0)", "terminations": ["HfTa, with Hf2N at 2.22 Å beneath it as cut", "Hf2N, with HfTa at 2.22 Å beneath it as cut"]}, "method": {"name": "r²SCAN on a slab", "program": "dft", "known_error": "In our r²SCAN tests, work functions were 0.2 eV too low on average and up to 0.7 (37 faces of 16 crystals), and five elements' mean surface energies within 21% of measurement; compounds' are untested."}, "notes": ["The surface stress is rough: in our test on one face of a metal, it went from 0.8 to 1.9 N/m with the mesh and the thickness.", "The cut breaks 20.3 Hf–Hf (3.14 Å), 20.3 Hf–Ta (3.14 Å) and 5.1 Hf–N (2.22 Å) bonds per nm², for the two new faces together.", "The slab's two sides differ, so its energy and stress are their means, and any pair of numbers is in the order of the terminations.", "The slab is bare and stoichiometric. A learned potential (PET-OMat) chose its cut and starting positions, from which r²SCAN relaxed it, with its middle held. A reconstruction may have been missed, and no other thickness was tried.", "The values leave out spin–orbit coupling."], "structure": {"cell": {"a": 4.44}, "sites": [["Hf", "3c", 0, 0.5, 0.5], ["Ta", "1a", 0, 0, 0], ["N", "1b", 0.5, 0.5, 0.5]], "relaxed_in": "r²SCAN", "starting_structure": "a calculated one from the Alexandria database", "slab": {"atoms": 20, "thickness_A": 17.8, "surface_cell": {"a": 4.44, "b": 4.44, "gamma": 90.0}}}, "values": {"mean_surface_energy_J_per_m2": 1.99, "work_function_eV": [4.17, 3.32], "mean_tensile_surface_stress_averaged_over_directions_N_per_m": 2.9, "outer_atoms_move_out_from_slab_middle_A": [{"Hf": -0.1, "Ta": -0.19}, {"Hf": -0.12, "N": 0.2}]}, "ground_state": {"method": "r²SCAN", "program": "dft", "energy_above_hull_meV_per_atom": 82, "magnetic_order": "none"}, "run_times": {"this_property": ["The learned potential PET-OMat, first guess at the structure, which DFT may not use (5 atoms): 12 s on 4 vCPUs (AMD EPYC).", "The learned potential PET-OMat, screening and relaxations of candidate slabs, 3 runs (at most 112 atoms): from 28 s (1 face) to 2.9 min (7 faces) on 16 vCPUs, summing to 4.3 min.", "r²SCAN relaxation in a fixed cell (20 atoms, 81 k-points, cell with vacuum, 5 steps): 3.6 min on 4 vCPUs (Intel Xeon Platinum 8259CL).", "r²SCAN relaxation in a fixed cell, 4 runs (cell with vacuum): from 32 s (30 atoms, 36 k-points, 5 steps) to 88 s (60 atoms, 24 k-points, 5 steps) on 16 vCPUs (AMD EPYC), summing to 4.0 min.", "r²SCAN single point, 4 runs: from 16 s (5 atoms, 2,535 k-points) to 1.9 min (20 atoms, 169 k-points, cell with vacuum) on 4 vCPUs, summing to 4.3 min.", "r²SCAN single point, 5 runs: from 35 s (30 atoms, 81 k-points, cell with vacuum) to 1.7 min (60 atoms, 45 k-points, cell with vacuum) on 16 vCPUs (AMD EPYC), summing to 4.5 min.", "Together these used 4.0 vCPU-hours.", "These runs were for 5 cuts of its faces together."]}}